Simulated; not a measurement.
{"title": "Electromigration barriers: the Al vacancy on RhAl(110)", "crystal": {"formula": "RhAl", "structure": "CsCl type", "space group": "Pm-3m (221)", "r²SCAN conventional cell's edges in Å, and its angles": [2.978, 2.978, 2.978, 90.0, 90.0, 90.0]}, "face": "An ideal cut, bare and relaxed, with no search for a reconstruction or segregation. It has Al and Rh outermost. Of the 5 densest lattice planes that were compared, this has the lowest r²SCAN surface energy, as the mean of a cut's two sides.", "method": "Plane-wave PAW DFT, in a periodic slab of 80 atoms, 8.5 Å thick, with its lowest layers held, about 15 Å of vacuum and a dipole correction, at the perfect crystal's lattice at 0 K, with no spin–orbit coupling or zero-point energy. The learned potential PET-MAD proposed the starting structures, and gives none of the values. Structures and vibrations are r²SCAN's, without spin, with 0.25 eV of Gaussian smearing and k-points about 0.20 Å⁻¹ apart. Energies are single points on an interpolated mesh that is twice as fine, extrapolated from 0.15 eV of smearing to none, each with a search for lower electronic and magnetic states at 0.30 Å⁻¹. PBEsol and RPBE take those structures, scaled to their own volumes of the crystal. The smooth cutoff's middle is 450 eV in r²SCAN and 360 eV in the others.", "lab_check": "This method missed its lab check. The main method differed from 11 measured barriers of a metal's own adatom, on faces of Al, Cu, Ir, Rh and W, by 22% on average (9 too high), and gave no value for 1 more. Our limit for passing is 20%. Vacancies, formation energies and compounds' faces are unchecked.", "our_tests": "In r²SCAN, on pure metals, larger slabs moved 47 defects' easiest barriers on average by 5% of their mean size (0.29 eV at most, and 8 by over 10%), their formation energies by 10% (0.22 eV, and 22), and 39 activation energies by 4% (0.28 eV, and 7). Denser k-points moved barriers and activation energies by under 1% on average, and δD's prefactor by up to twofold. Compounds' faces weren't tested so. A search can miss a lower form or route. ", "about": "As this defect travels it carries 1 Al atom the other way. A migration barrier is the highest saddle of the lowest route found on which the defect advances without end, over the lowest form that has the same atoms, which needn't lie on that route. How much it carries depends on its number too, so the activation energy adds its formation energy, with atoms taken from or given to the bulk. That is an effective energy at 300 °C, with the chemical potentials that the bulk's single defects set at the exact composition. δD is its number per area in equilibrium, with its vibrations' entropy, times its diffusion coefficient and an atom's volume, on a terrace with no steps or thermal expansion. Neither δD nor the activation energy is given where it forms for under 0.15 eV in this slab, since a face with so cheap a defect wouldn't stay as it was cut. Rates are from classical harmonic transition-state theory, with the forms in equilibrium with each other, and are poor for barriers under about 0.15 eV. All methods use r²SCAN's vibrations of all the free atoms, in which any mode under 0.7 THz counts as that, but for a saddle's unstable one. Diffusion is that of a walk on the listed hops. A hop with no prefactor of its own takes that of r²SCAN's limiting one, and a form with no vibrations of its own takes the entropy of r²SCAN's lowest. The walk's count of parallel paths can be threefold off. The temperatures stand for a working chip, an accelerated test and the hottest step in making its wiring, at zero pressure. The current's force isn't calculated here. Lengths are in Å, volumes in Å³, charges in e and moments in μB. Bader charges are rough, and are left out where the program found their basins unstable.", "search": {"about": "The potential tried hops of near atoms of either element into an empty site, and of two in a chain where one alone fell back. The defect had to stay within about 5 Å across, with at most three further misplaced atoms or empty sites, and no deeper than 1.6 Å. It sought no saddle over 7 eV. r²SCAN screened the likely hops by single points, and refined the lowest routes by climbing-image elastic bands.", "on the potential": {"forms": 6, "elastic bands": 18}, "in r²SCAN": {"single points": 3, "relaxations": 1, "elastic bands": 2}}, "supercell": [[5.9571, -8.4246, 0.0], [5.9571, 8.4246, 0.0], [0.0, 0.0, 23.0]], "top layers of the clean face, in r²SCAN": {"Al": {"mean Bader charge": 1.69}, "Rh": {"mean Bader charge": -2.01}}, "forms, with energies over each method's lowest": [{"form": 1, "energy, eV": {"r²SCAN": 0.0, "PBEsol": 0.0, "RPBE": 0.0}, "in r²SCAN": {"parts": [{"part": "Al vacancy", "site's depth under the top": 0.0, "neighbours": {"Rh": "6 at 2.65", "Al": "2 at 2.95, 2 at 2.98"}, "neighbours in the perfect cell": {"Rh": "4 at 2.58, 2 at 2.67", "Al": "2 at 2.98, 2 at 3.01"}, "neighbours' mean Bader charges": {"Rh": -1.77}}], "structure": {"elements, in order": "Al16Rh16Al23Rh24", "positions": [[1.4893, 2.1061, 6.5], [1.4893, 0.0, 8.6061], [4.4678, -2.1061, 6.5], [4.4678, -4.2123, 8.6061], [4.4678, 2.1061, 6.5], [4.4678, 0.0, 8.6061], [4.4678, 6.3184, 6.5], [4.4678, 4.2123, 8.6061], [7.4464, -2.1061, 6.5], [7.4464, -4.2123, 8.6061], [7.4464, 2.1061, 6.5], [7.4464, 0.0, 8.6061], [1.4893, -2.1061, 6.5], [7.4464, 4.2123, 8.6061], [4.4678, -6.3184, 6.5], [10.4249, 0.0, 8.6061], [0.0, 0.0, 6.5], [5.9571, -6.3184, 8.6061], [2.9785, -4.2123, 6.5], [2.9785, -2.1061, 8.6061], [2.9785, 0.0, 6.5], [2.9785, 2.1061, 8.6061], [2.9785, 4.2123, 6.5], [8.9356, -2.1061, 8.6061], [5.9571, -4.2123, 6.5], [5.9571, -2.1061, 8.6061], [5.9571, 0.0, 6.5], [5.9571, 2.1061, 8.6061], [5.9571, 4.2123, 6.5], [5.9571, 6.3184, 8.6061], [8.9356, 0.0, 6.5], [8.9356, 2.1061, 8.6061], [1.4893, 2.1055, 10.7268], [1.4895, 0.0302, 12.8551], [4.4677, -2.1068, 10.7032], [4.4721, -4.2148, 12.8352], [4.4686, -2.11, 14.9612], [4.445, 2.1054, 10.7304], [4.4635, -0.0009, 12.8349], [4.4376, 2.1034, 14.9209], [4.4676, 6.318, 10.7031], [4.4639, 4.2094, 12.8354], [4.4682, 6.3146, 14.9612], [7.4467, -2.1049, 10.7043], [7.4466, -4.2457, 12.8537], [7.4461, -2.0718, 14.9528], [7.446, 2.1056, 10.6978], [7.4465, 0.002, 12.8281], [7.4471, 2.1028, 14.9631], [1.4892, -2.1087, 10.7041], [7.4461, 4.207, 12.8279], [1.4889, -2.1446, 14.9517], [4.4906, -6.3191, 10.7303], [10.4288, -0.0009, 12.8347], [4.4969, -6.3207, 14.9214], [0.0038, -0.0058, 10.6959], [5.9592, -6.3202, 12.7972], [-0.0168, -0.0729, 14.8105], [2.9804, -4.2145, 10.6957], [2.9765, -2.1173, 12.7616], [2.9698, -4.2276, 14.8272], [2.9745, -0.0057, 10.6961], [2.9768, 2.1044, 12.7975], [2.9957, -0.0739, 14.8108], [2.975, 4.2167, 10.6959], [8.9338, -2.099, 12.7622], [2.9938, 4.2798, 14.8108], [5.9608, -4.2077, 10.6955], [5.9591, -2.0988, 12.7618], [5.9429, -4.1447, 14.8103], [5.9551, 0.0007, 10.6959], [5.9645, 2.1044, 12.7645], [5.9654, 0.0106, 14.8276], [5.9548, 4.2101, 10.6957], [5.9588, 6.3076, 12.7614], [5.9659, 4.1961, 14.8278], [8.9376, 0.0008, 10.6958], [8.9276, 2.1045, 12.764], [8.9275, 0.01, 14.8275]]}}}], "hops, with energies likewise": [{"hop": 1, "from form": 1, "to form": 1, "moves": ["Al goes 2.92 Å, from Al's site to Al's site"], "saddle, eV": {"r²SCAN": 1.24, "PBEsol": 1.2, "RPBE": 1.12}, "r²SCAN Vineyard prefactor from form 1, THz": 7.3}, {"hop": 2, "from form": 1, "to form": 1, "moves": ["Al goes 4.29 Å, from Al's site to Al's site"], "saddle, eV": {"r²SCAN": 2.23, "PBEsol": 2.31, "RPBE": 2.03}, "r²SCAN Vineyard prefactor from form 1, THz": 12.0}], "directions": {"along [001]": {"the hops in one period of r²SCAN's route, each in some orientation and sense": [1], "limiting hop": {"r²SCAN": 1, "PBEsol": 1, "RPBE": 1}, "migration barrier, eV": {"r²SCAN": 1.24, "PBEsol": 1.2, "RPBE": 1.12, "spread": "0.12 eV, or 10% of their mean size"}, "activation energy, with its formation, eV": {"r²SCAN": 3.1, "PBEsol": 3.16, "RPBE": 2.71, "spread": "0.45 eV, or 15% of their mean size"}, "rates": {"r²SCAN unstable mode, i THz": 3.8, "r²SCAN Vineyard prefactor from form 1, in the fixed cell, THz": 7.3, "log10 of the passages over one such saddle each way, per second, over the number of defects in the lowest form": {"100 °C": {"r²SCAN": -3.9, "PBEsol": -3.4, "RPBE": -2.2, "spread": 1.7}, "300 °C": {"r²SCAN": 2.0, "PBEsol": 2.3, "RPBE": 3.0, "spread": 1.0}, "400 °C": {"r²SCAN": 3.6, "PBEsol": 3.9, "RPBE": 4.5, "spread": 0.9}}}, "log10 of the defect's own diffusion coefficient at 300 °C, in cm²/s": {"r²SCAN": -13.1, "PBEsol": -12.7, "RPBE": -12.0}, "log10 of δD, in cm³/s": {"100 °C": {"r²SCAN": -51.4, "PBEsol": -52.2, "RPBE": -46.1, "spread": 6.1}, "300 °C": {"r²SCAN": -36.8, "PBEsol": -37.3, "RPBE": -33.3, "spread": 4.0}, "400 °C": {"r²SCAN": -32.7, "PBEsol": -33.2, "RPBE": -29.8, "spread": 3.4}}, "limiting saddle, in r²SCAN": {"moving atoms": [{"element": "Al", "off the straight line": 0.41, "neighbours": {"Rh": "2 at 2.37, 1 at 2.53"}, "Bader charge": 1.47}], "structure": {"elements, in order": "Al16Rh16Al23Rh24", "positions": [[1.4893, 2.1061, 6.5], [1.4893, 0.0, 8.6061], [4.4678, -2.1061, 6.5], [4.4678, -4.2123, 8.6061], [4.4678, 2.1061, 6.5], [4.4678, 0.0, 8.6061], [4.4678, 6.3184, 6.5], [4.4678, 4.2123, 8.6061], [7.4464, -2.1061, 6.5], [7.4464, -4.2123, 8.6061], [7.4464, 2.1061, 6.5], [7.4464, 0.0, 8.6061], [1.4893, -2.1061, 6.5], [7.4464, 4.2123, 8.6061], [4.4678, -6.3184, 6.5], [10.4249, 0.0, 8.6061], [0.0, 0.0, 6.5], [5.9571, -6.3184, 8.6061], [2.9785, -4.2123, 6.5], [2.9785, -2.1061, 8.6061], [2.9785, 0.0, 6.5], [2.9785, 2.1061, 8.6061], [2.9785, 4.2123, 6.5], [8.9356, -2.1061, 8.6061], [5.9571, -4.2123, 6.5], [5.9571, -2.1061, 8.6061], [5.9571, 0.0, 6.5], [5.9571, 2.1061, 8.6061], [5.9571, 4.2123, 6.5], [5.9571, 6.3184, 8.6061], [8.9356, 0.0, 6.5], [8.9356, 2.1061, 8.6061], [1.4936, 2.1061, 10.7305], [1.4941, 0.0122, 12.8466], [4.4653, -2.1131, 10.7019], [4.4816, -4.2243, 12.8342], [4.5074, -2.1862, 14.9547], [4.4634, 2.1061, 10.7305], [4.463, 0.0122, 12.8467], [2.9785, 2.1061, 15.3341], [4.4653, 6.3254, 10.7019], [4.463, 4.2, 12.8466], [4.5073, 6.3986, 14.9547], [7.4489, -2.0992, 10.7019], [7.4512, -4.2245, 12.8466], [7.4068, -2.0261, 14.9548], [7.4255, 2.1061, 10.721], [7.4326, 0.012, 12.8342], [7.3996, 2.1062, 14.919], [1.4918, -2.1131, 10.7019], [7.4325, 4.2003, 12.8342], [1.4496, -2.1864, 14.9547], [4.4886, -6.3184, 10.721], [10.4387, 0.012, 12.8342], [4.5145, -6.3185, 14.919], [0.0062, -0.0073, 10.6926], [5.9603, -6.3185, 12.7775], [0.0179, -0.0256, 14.8229], [2.9785, -4.228, 10.6861], [2.9785, -2.1519, 12.745], [2.9785, -4.2529, 14.8278], [2.9785, -0.0003, 10.7043], [2.9785, 2.1061, 12.8053], [2.9784, -0.2071, 14.8124], [2.9785, 4.2126, 10.7043], [8.9356, -2.0604, 12.745], [2.9786, 4.4193, 14.8124], [5.9633, -4.2051, 10.6925], [5.9571, -2.1062, 12.7562], [5.9748, -4.1867, 14.8229], [5.9509, -0.0073, 10.6926], [5.9538, 2.1061, 12.7775], [5.9393, -0.0256, 14.8229], [5.9509, 4.2195, 10.6925], [5.9571, 6.3184, 12.7562], [5.9391, 4.2378, 14.8229], [8.9356, 0.0157, 10.6861], [8.9356, 2.1061, 12.7613], [8.9356, 0.0406, 14.8278]]}}}, "across [001]": {"the hops in one period of r²SCAN's route, each in some orientation and sense": [2], "limiting hop": {"r²SCAN": 2, "PBEsol": 2, "RPBE": 2}, "migration barrier, eV": {"r²SCAN": 2.23, "PBEsol": 2.31, "RPBE": 2.03, "spread": "0.28 eV, or 13% of their mean size"}, "activation energy, with its formation, eV": {"r²SCAN": 4.1, "PBEsol": 4.27, "RPBE": 3.62, "spread": "0.65 eV, or 16% of their mean size"}, "rates": {"r²SCAN unstable mode, i THz": 1.1, "r²SCAN Vineyard prefactor from form 1, in the fixed cell, THz": 12.0, "log10 of the passages over one such saddle each way, per second, over the number of defects in the lowest form": {"100 °C": {"r²SCAN": -17.1, "PBEsol": -18.1, "RPBE": -14.3, "spread": 3.8}, "300 °C": {"r²SCAN": -6.5, "PBEsol": -7.2, "RPBE": -4.8, "spread": 2.4}, "400 °C": {"r²SCAN": -3.6, "PBEsol": -4.2, "RPBE": -2.1, "spread": 2.1}}}, "log10 of the defect's own diffusion coefficient at 300 °C, in cm²/s": {"r²SCAN": -21.3, "PBEsol": -22.0, "RPBE": -19.5}, "log10 of δD, in cm³/s": {"100 °C": {"r²SCAN": -64.3, "PBEsol": -66.7, "RPBE": -57.9, "spread": 8.8}, "300 °C": {"r²SCAN": -45.0, "PBEsol": -46.5, "RPBE": -40.8, "spread": 5.7}, "400 °C": {"r²SCAN": -39.6, "PBEsol": -41.0, "RPBE": -36.1, "spread": 4.9}}, "limiting saddle, in r²SCAN": {"moving atoms": [{"element": "Al", "off the straight line": 1.6, "neighbours": {"Rh": "2 at 2.33"}, "Bader charge": 1.09}], "structure": {"elements, in order": "Al16Rh16Al23Rh24", "positions": [[1.4893, 2.1061, 6.5], [1.4893, 0.0, 8.6061], [4.4678, -2.1061, 6.5], [4.4678, -4.2123, 8.6061], [4.4678, 2.1061, 6.5], [4.4678, 0.0, 8.6061], [4.4678, 6.3184, 6.5], [4.4678, 4.2123, 8.6061], [7.4464, -2.1061, 6.5], [7.4464, -4.2123, 8.6061], [7.4464, 2.1061, 6.5], [7.4464, 0.0, 8.6061], [1.4893, -2.1061, 6.5], [7.4464, 4.2123, 8.6061], [4.4678, -6.3184, 6.5], [10.4249, 0.0, 8.6061], [0.0, 0.0, 6.5], [5.9571, -6.3184, 8.6061], [2.9785, -4.2123, 6.5], [2.9785, -2.1061, 8.6061], [2.9785, 0.0, 6.5], [2.9785, 2.1061, 8.6061], [2.9785, 4.2123, 6.5], [8.9356, -2.1061, 8.6061], [5.9571, -4.2123, 6.5], [5.9571, -2.1061, 8.6061], [5.9571, 0.0, 6.5], [5.9571, 2.1061, 8.6061], [5.9571, 4.2123, 6.5], [5.9571, 6.3184, 8.6061], [8.9356, 0.0, 6.5], [8.9356, 2.1061, 8.6061], [1.4893, 2.1044, 10.7257], [1.4892, 0.0366, 12.8475], [4.4912, -2.1035, 10.7257], [4.454, -4.2123, 12.7903], [4.5172, -2.0987, 14.9317], [4.4444, 2.1035, 10.7257], [4.4678, 0.0, 12.837], [4.4184, 2.0987, 14.9317], [4.4444, 6.3211, 10.7257], [4.4816, 4.2123, 12.7903], [4.4184, 6.3259, 14.9317], [7.4463, -2.1044, 10.7257], [7.4464, -4.2123, 12.9196], [7.4463, -4.2122, 16.5478], [7.4464, 2.1057, 10.6994], [7.4464, -0.0366, 12.8475], [7.4464, 2.1528, 14.9268], [1.4893, -2.1057, 10.6994], [7.4464, 4.2123, 12.8153], [1.4893, -2.1527, 14.9268], [4.4912, -6.3211, 10.7257], [10.4249, 0.0, 12.837], [4.5173, -6.3258, 14.9317], [0.0016, -0.0099, 10.6912], [5.9575, -6.3199, 12.7825], [-0.0049, -0.0977, 14.8123], [2.9789, -4.2123, 10.6859], [2.9686, -2.1144, 12.7554], [2.9727, -4.2123, 14.8141], [2.9769, -0.0099, 10.6912], [2.9782, 2.1046, 12.7825], [2.9834, -0.0977, 14.8123], [2.9687, 4.2123, 10.6906], [8.9352, -2.1046, 12.7825], [3.0676, 4.2124, 14.8322], [5.9669, -4.2123, 10.6906], [5.9574, -2.1046, 12.7825], [5.868, -4.2122, 14.8322], [5.9587, 0.0099, 10.6912], [5.967, 2.1144, 12.7554], [5.9522, 0.0977, 14.8123], [5.9567, 4.2123, 10.6859], [5.967, 6.3102, 12.7554], [5.963, 4.2123, 14.8141], [8.934, 0.0099, 10.6912], [8.9257, 2.1145, 12.7554], [8.9405, 0.0977, 14.8123]]}}}}, "for reference, copper's vacancy on (111), calculated alike": {"migration barrier, eV": {"r²SCAN": 0.74, "PBEsol": 0.75, "RPBE": 0.63}, "activation energy, with its formation, eV": {"r²SCAN": 1.61, "PBEsol": 1.68, "RPBE": 1.35}}, "run_times": ["r²SCAN relaxation of the crystal, and its stresses in each functional, in the DFT code (2 atoms): 15 s on 16 vCPUs (AMD EPYC).", "r²SCAN relaxation of the clean face in the DFT code (10 atoms): 7 s on 16 vCPUs (AMD EPYC).", "r²SCAN relaxation (80 atoms): 32 s on 16 vCPUs (AMD EPYC).", "r²SCAN single point, with a search for lower electronic states, in the DFT code (80 atoms): 22 s on one H200.", "PBEsol single point, with a search for lower electronic states, in the DFT code (80 atoms): 21 s on one H200.", "RPBE single point, with a search for lower electronic states, in the DFT code (80 atoms): 14 s on one H200.", "r²SCAN vibrations in the DFT code (80 atoms): 25 s on one H100.", "search for forms and paths on a learned potential (79 atoms): 240 s on 16 vCPUs (Intel Xeon).", "r²SCAN single points on proposed structures in the DFT code (79 atoms): 15 s on one H200.", "r²SCAN relaxation (79 atoms): 12 s on one H200.", "r²SCAN climbing-image elastic band in the DFT code, 2 runs (79 atoms): 21 to 42 s each on one H200.", "r²SCAN single point, with a search for lower electronic states, in the DFT code, 3 runs (79 atoms): 278 to 342 s each on 16 vCPUs (AMD EPYC).", "PBEsol single point, with a search for lower electronic states, in the DFT code, 3 runs (79 atoms): 98 to 115 s each on 16 vCPUs (AMD EPYC).", "RPBE single point, with a search for lower electronic states, in the DFT code, 3 runs (79 atoms): 122 to 142 s each on 16 vCPUs (AMD EPYC).", "r²SCAN vibrations in the DFT code, 3 runs (79 atoms): 91 to 101 s each on one H200."]}